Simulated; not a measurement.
{"formula": "AgRh(PO4)2", "space_group": "P-1", "property": "Raman spectrum", "method": {"name": "harmonic modes at Γ, from force constants by displacements in r²SCAN", "program": "The DFT code, with our own scripts for the modes and their symmetries", "known_error": "In our tests on 8 metals, half of 23 measured Raman lines were met within 2.1%, but three were 13 to 15% off."}, "notes": ["Only a few kinds of bond are examined in naming a mode's motion, so it may also stretch others.", "The lines' areas aren't calculated.", "Scattering by magnons is left out.", "The k-points can move a metal's low modes far: in our tests a denser mesh raised one by half in one metal, and made a large imaginary one real in another.", "The remaining notes are on the crystal's structure and ground state.", "Without a U, r²SCAN can turn an insulating oxide or halide with moments into a metal.", "r²SCAN can give a metal moments that are too large, or that the real one lacks, and can choose the wrong order."], "caution": "Some of these results are doubtful; see the notes after them.", "structure": {"cell": {"a": 4.702, "b": 4.836, "c": 6.983, "alpha": 85.86, "beta": 88.98, "gamma": 66.1}, "sites": [["Ag", "1a", 0, 0, 0], ["Rh", "1b", 0, 0, 0.5], ["P", "2i", 0.3541, 0.3359, 0.719], ["O", "2i", 0.2383, 0.2396, 0.5421], ["O", "2i", 0.25, 0.2603, 0.9132], ["O", "2i", 0.2609, 0.6835, 0.6943], ["O", "2i", 0.2788, 0.8204, 0.2819]], "relaxed_in": "r²SCAN", "starting_structure": "a calculated one, made by putting other elements into a structure from the Materials Project or the Crystallography Open Database and relaxing it with the learned potential PET-OMat"}, "values": {"lines_allowed_by_symmetry": 15, "strongest_line_cm-1": null, "strongest_line_percent_of_area": null, "strongest_line_efficiency_1e-9_per_cm_per_sr": null, "total_efficiency_1e-9_per_cm_per_sr": null, "lines": [{"frequency_cm-1": 122, "symmetry": "Ag", "kinetic_energy_and_motion": "O 98%; turns PO₄ groups"}, {"frequency_cm-1": 171, "symmetry": "Ag", "kinetic_energy_and_motion": "O 71%, P 29%; shifts PO₄ groups"}, {"frequency_cm-1": 217, "symmetry": "Ag", "kinetic_energy_and_motion": "O 77%, P 23%; shifts PO₄ groups"}, {"frequency_cm-1": 246, "symmetry": "Ag", "kinetic_energy_and_motion": "O 76%, P 24%; shifts PO₄ groups"}, {"frequency_cm-1": 274, "symmetry": "Ag", "kinetic_energy_and_motion": "O 99%; turns PO₄ groups"}, {"frequency_cm-1": 373, "symmetry": "Ag", "kinetic_energy_and_motion": "O 87%; turns PO₄ groups"}, {"frequency_cm-1": 418, "symmetry": "Ag", "kinetic_energy_and_motion": "O 91%; bends PO₄ groups"}, {"frequency_cm-1": 460, "symmetry": "Ag", "kinetic_energy_and_motion": "O 99%; bends PO₄ groups"}, {"frequency_cm-1": 498, "symmetry": "Ag", "kinetic_energy_and_motion": "O 62%, P 38%; bends PO₄ groups"}, {"frequency_cm-1": 519, "symmetry": "Ag", "kinetic_energy_and_motion": "O 71%, P 29%; bends PO₄ groups"}, {"frequency_cm-1": 624, "symmetry": "Ag", "kinetic_energy_and_motion": "O 72%, P 28%; bends PO₄ groups"}, {"frequency_cm-1": 835, "symmetry": "Ag", "kinetic_energy_and_motion": "O 69%, P 31%; stretches P–O antisymmetrically"}, {"frequency_cm-1": 930, "symmetry": "Ag", "kinetic_energy_and_motion": "O 71%, P 29%; stretches P–O antisymmetrically"}, {"frequency_cm-1": 976, "symmetry": "Ag", "kinetic_energy_and_motion": "O 95%; stretches P–O"}, {"frequency_cm-1": 1102, "symmetry": "Ag", "kinetic_energy_and_motion": "O 62%, P 38%; stretches P–O antisymmetrically"}], "optical_modes_by_where_symmetry_allows_them": {"Raman": "15Ag", "infrared": "18Au"}}, "ground_state": {"method": "r²SCAN", "program": "dft", "energy_above_hull_meV_per_atom": 25, "magnetic_order": "ferromagnetic", "kind_of_order_is_decided_in_this_method": false}, "notes_on_the_results": {"notes": ["In r²SCAN the crystal has no gap, so any laser would be in resonance.", "A separate calculation of its harmonic spectrum, by frozen waves, found no imaginary mode at its own wavevectors.", "The remaining notes are on the crystal's structure and ground state.", "The crystal's relaxation began in space group C2/m with 12 atoms in the primitive cell, and didn't keep that symmetry.", "The magnetic order is undecided, since the lowest states are too close to rank with confidence.", "The ground state leaves out spin–orbit coupling, which is strong on Rh, and can change or remove the moments, and with them the order and any gap."]}, "run_times": {"this_property": ["r²SCAN finite-difference Γ-point phonons with their ground state (12 atoms, 660 k-points, spin-polarised): 40 min on 16 vCPUs (Intel Xeon)."]}}